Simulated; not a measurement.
{"formula": "Cu2In", "space_group": "P6_3/mmc", "property": "lattice thermal conductivity", "of": {"temperature_K": 300}, "method": {"name": "harmonic phonons by finite displacements in r²SCAN", "program": "Our DFT code for the forces and phonopy 4.13 for the interpolation, with our own scripts for the force constants and sums", "known_error": "In our tests of r²SCAN, 11 of 136 crystals with a measured structure had an imaginary mode, and in 7 crystals whose lowest mode was at 20i to 73i cm⁻¹, VASP's lay within 9 cm⁻¹ of it."}, "notes": ["The electrons are smeared by 0.15 eV, which weakens any anomaly that comes from the Fermi surface.", "In a metal an imaginary mode can depend on the functional: in our test on a compound without moments, one of about 70i cm⁻¹ in r²SCAN was a real 75 in PBEsol.", "The k-points can move a metal's low modes far: in our tests a denser mesh raised one by half in one metal, and made a large imaginary one real in another.", "The remaining notes are on the crystal's structure and ground state.", "A real form can lie above another if it is made at high pressure or temperature. DFT can also misrank two forms, as r²SCAN puts rutile above anatase, and hcp Co above bcc."], "caution": "Some of these results are doubtful; see the notes after them.", "structure": {"cell": {"a": 4.405, "c": 5.31}, "sites": [["Cu", "2a", 0, 0, 0], ["Cu", "2c", "1/3", "2/3", 0.25], ["In", "2d", "1/3", "2/3", 0.75]], "relaxed_in": "r²SCAN", "starting_structure": "a calculated one from the Materials Project"}, "values": {"conductivity_W_per_m_K": null}, "ground_state": {"method": "r²SCAN", "program": "our DFT code", "energy_above_hull_meV_per_atom": 104, "magnetic_order": "none"}, "notes_on_the_results": {"notes": ["No conductivity was calculated, since the Boltzmann equation needs every phonon to be real.", "The imaginary modes weren't calculated again with more k-points, although too few can make one where the bands are steep.", "There are imaginary modes at 3 of the 4 wavevectors that were calculated. The lowest calculated mode is 44i cm⁻¹ at Γ. It has 54% of its kinetic energy on In and 46% on Cu, and moves the atoms mostly along c. Cu moves furthest. So the crystal, as calculated, would distort at 0 K, unless zero-point motion prevents it. Heat can make such a structure stable, which harmonic phonons can't show.", "The remaining notes are on the crystal's structure and ground state.", "Another structure of this formula, one from Alexandria in space group Fd-3m, lies 102 meV per atom below the crystal."]}, "run_times": {"this_property": ["Our DFT code, r²SCAN single point (6 atoms, 1,440 k-points): 13 s on 4 vCPUs (AMD EPYC).", "Our DFT code, r²SCAN single point, 15 runs: from 21 s to 63 s (both of those: 6 atoms, 1,440 k-points) on 16 vCPUs, summing to 10 min.", "phonopy, phonon spectrum and thermal properties from given force constants (6 atoms): 2 s on 4 vCPUs (AMD EPYC).", "phonopy, phonon density of states from given force constants (6 atoms): 1 s on 4 vCPUs (AMD EPYC).", "Together these used 2.7 vCPU-hours."]}}